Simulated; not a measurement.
{"formula": "Pb2O3", "space_group": "P2_1/c", "property": "phonon spectrum", "method": {"name": "harmonic phonons by finite displacements in r²SCAN", "program": "The DFT code for the forces and phonopy 4.13 for the interpolation, with our own scripts for the force constants and sums", "known_error": "In our tests of r²SCAN on insulators without moments, the highest optical frequency at Γ, without any longitudinal shift, was typically 1.3% from the measured one (91 crystals) and the entropy at 298 K 1.2% (62), with nine in ten within about 6 and 4%, but one soft polar mode was 30% too low."}, "notes": ["The force constants are from frozen waves at 8 distinct wavevectors, on a superlattice that is at least 11 Å across.", "The LO–TO splitting is from Born charges and ε∞ found by perturbation theory with r²SCAN.", "The sums over the modes are given whether or not the crystal survives to each temperature, and leave out anharmonicity and thermal expansion.", "An instability between the calculated wavevectors could be missed, as could a weak one to a uniform strain.", "The Debye temperature is that of a Debye spectrum with the same mean frequency, and can lie far from the usual one, which rests on the sound waves.", "The dispersion's lines are in the reciprocal axes of the conventional cell, and run from Γ up to the wave that doubles the primitive cell. A point with * is interpolated, which is least sure for the lowest branches, and can make a real mode imaginary. At ζ = 0 the longitudinal modes have their shift for that direction.", "Wavevectors q are in the reciprocal axes of the conventional cell.", "The vibrations are calculated without spin–orbit coupling, which can shift them with such heavy atoms.", "The remaining notes are on the crystal's structure and ground state.", "The gap in r²SCAN is typically 20 to 30% too narrow, by our tests."], "caution": "The crystal's structure or ground state is in some doubt; see the notes after the results.", "structure": {"cell": {"a": 7.601, "b": 5.673, "c": 7.879, "beta": 113.02}, "sites": [["Pb", "4e", 0.0871, 0.2457, 0.1165], ["Pb", "4e", 0.3876, 0.7423, 0.8499], ["O", "4e", 0.0629, 0.0697, 0.3584], ["O", "4e", 0.1907, 0.5899, 0.551], ["O", "4e", 0.3677, 0.1272, 0.7621]], "relaxed_in": "r²SCAN", "starting_structure": "a calculated one from the Materials Project"}, "values": {"has_imaginary_modes": false, "highest_frequency_cm-1": 565, "optical_frequencies_at_gamma_cm-1": [41, 52, 53, 56, 60, 68, 72, 74, 75, 83, 84, 91, 93, 102, 106, 114, 122, 139, 140, 149, 156, 172, 181, 187, 192, 208, 213, 217, 226, 258, 268, 273, 292, 295, 312, 316, 336, 340, 342, 366, 386, 387, 393, 393, 401, 403, 429, 458, 462, 467, 467, 476, 503, 517, 518, 527, 565], "frequencies_at_zone_boundary_cm-1": {"q = (1/2, 0, 0)": [28, 38, 38, 47, 52, 58, 58, 61, 63, 71, 73, 85, 87, 89, 89, 100, 104, 107, 112, 122, 133, 144, 149, 157, 164, 183, 189, 198, 210, 223, 225, 236, 262, 269, 278, 278, 302, 302, 313, 331, 349, 360, 369, 378, 381, 385, 401, 408, 412, 434, 457, 458, 480, 486, 506, 511, 518, 532, 534, 565], "q = (0, 0, 1/2)": [31, 31, 48, 48, 57, 57, 61, 61, 66, 66, 73, 73, 80, 80, 97, 97, 102, 102, 125, 125, 131, 131, 155, 155, 178, 178, 189, 189, 217, 217, 226, 226, 260, 260, 294, 294, 304, 304, 336, 336, 344, 344, 362, 362, 382, 382, 409, 409, 434, 434, 465, 465, 482, 482, 497, 497, 515, 515, 556, 556], "q = (1/2, 0, 1/2)": [40, 40, 43, 43, 53, 53, 68, 68, 75, 75, 79, 79, 84, 84, 97, 97, 100, 100, 120, 120, 129, 129, 161, 161, 187, 187, 194, 194, 204, 204, 222, 222, 267, 267, 278, 278, 303, 303, 340, 340, 353, 353, 371, 371, 388, 388, 409, 409, 439, 439, 456, 456, 477, 477, 490, 490, 518, 518, 556, 556], "q = (0, 1/2, 0)": [42, 42, 46, 46, 53, 53, 56, 56, 61, 61, 73, 73, 79, 79, 89, 89, 100, 100, 120, 120, 136, 136, 166, 166, 171, 171, 196, 196, 201, 201, 207, 207, 275, 275, 287, 287, 323, 323, 343, 343, 345, 345, 360, 360, 386, 386, 418, 418, 437, 437, 459, 459, 467, 467, 497, 497, 533, 533, 553, 553], "q = (1/2, 1/2, 1/2)": [42, 42, 47, 47, 61, 61, 65, 65, 74, 74, 74, 74, 82, 82, 92, 92, 104, 104, 113, 113, 146, 146, 152, 152, 175, 175, 189, 189, 215, 215, 216, 216, 273, 273, 274, 274, 313, 313, 329, 329, 369, 369, 374, 374, 403, 403, 404, 404, 430, 430, 433, 433, 481, 481, 491, 491, 532, 532, 556, 556], "q = (1/2, 1/2, 0)": [44, 44, 49, 49, 54, 54, 60, 60, 70, 70, 73, 73, 84, 84, 90, 90, 102, 102, 116, 116, 133, 133, 159, 159, 171, 171, 199, 199, 206, 206, 222, 222, 274, 274, 277, 277, 316, 316, 323, 323, 342, 342, 356, 356, 397, 397, 429, 429, 436, 436, 447, 447, 463, 463, 506, 506, 535, 535, 554, 554], "q = (0, 1/2, 1/2)": [46, 46, 48, 48, 52, 52, 58, 58, 65, 65, 69, 69, 85, 85, 89, 89, 102, 102, 116, 116, 151, 151, 151, 151, 167, 167, 186, 186, 210, 210, 228, 228, 265, 265, 272, 272, 319, 319, 337, 337, 353, 353, 375, 375, 400, 400, 408, 408, 435, 435, 440, 440, 481, 481, 495, 495, 530, 530, 556, 556]}, "dispersion_cm-1": {"(ζ, 0, 0)": {"ζ = 0": [0, 0, 0, 41, 53, 54, 56, 60, 68, 72, 74, 75, 84, 91, 93, 102, 106, 111, 122, 123, 139, 140, 149, 156, 172, 181, 187, 193, 208, 213, 217, 243, 258, 268, 277, 292, 295, 312, 331, 336, 340, 342, 366, 387, 387, 393, 401, 403, 426, 433, 462, 467, 467, 476, 503, 512, 518, 527, 539, 565], "ζ = 1/4*": [20, 22, 38, 43, 51, 57, 59, 61, 62, 69, 73, 76, 87, 90, 93, 104, 105, 110, 115, 123, 135, 145, 147, 156, 168, 182, 189, 196, 207, 217, 222, 240, 260, 271, 273, 288, 296, 308, 321, 334, 346, 356, 364, 379, 385, 388, 398, 411, 414, 433, 458, 466, 478, 479, 504, 511, 518, 529, 537, 565], "ζ = 1/2": [28, 38, 38, 47, 52, 58, 58, 61, 63, 71, 73, 85, 87, 89, 89, 100, 104, 107, 112, 122, 133, 144, 149, 157, 164, 183, 189, 198, 210, 223, 225, 236, 262, 269, 278, 278, 302, 302, 313, 331, 349, 360, 369, 378, 381, 385, 401, 408, 412, 434, 457, 458, 480, 486, 506, 511, 518, 532, 534, 565]}, "(0, ζ, 0)": {"ζ = 0": [0, 0, 0, 41, 53, 53, 56, 60, 68, 72, 74, 76, 83, 86, 91, 93, 102, 106, 114, 123, 140, 141, 149, 156, 172, 181, 187, 192, 208, 213, 226, 237, 258, 268, 273, 294, 312, 316, 336, 340, 340, 349, 386, 387, 387, 393, 393, 401, 429, 435, 458, 462, 467, 476, 501, 517, 518, 527, 529, 565], "ζ = 1/4*": [23, 31, 46, 47, 52, 54, 59, 59, 64, 67, 69, 73, 75, 83, 88, 93, 101, 104, 116, 120, 128, 147, 156, 165, 174, 175, 194, 195, 203, 206, 215, 218, 272, 273, 281, 286, 323, 325, 334, 338, 348, 356, 360, 373, 374, 399, 399, 415, 437, 438, 458, 463, 465, 478, 482, 514, 524, 534, 539, 561], "ζ = 1/2": [42, 42, 46, 46, 53, 53, 56, 56, 61, 61, 73, 73, 79, 79, 89, 89, 100, 100, 120, 120, 136, 136, 166, 166, 171, 171, 196, 196, 201, 201, 207, 207, 275, 275, 287, 287, 323, 323, 343, 343, 345, 345, 360, 360, 386, 386, 418, 418, 437, 437, 459, 459, 467, 467, 497, 497, 533, 533, 553, 553]}, "(0, 0, ζ)": {"ζ = 0": [0, 0, 0, 41, 53, 56, 56, 60, 68, 72, 74, 75, 84, 86, 91, 93, 102, 106, 114, 123, 139, 140, 149, 156, 172, 181, 187, 208, 213, 217, 222, 236, 258, 268, 292, 295, 296, 312, 328, 336, 340, 342, 366, 387, 391, 393, 401, 403, 418, 457, 462, 467, 467, 476, 499, 503, 518, 527, 536, 565], "ζ = 1/4*": [19, 25, 35, 38, 57, 57, 60, 64, 66, 69, 72, 74, 78, 86, 89, 99, 101, 108, 113, 126, 132, 138, 152, 158, 168, 185, 191, 200, 213, 219, 220, 233, 257, 267, 293, 296, 296, 311, 330, 338, 342, 344, 362, 372, 377, 400, 404, 410, 426, 438, 460, 473, 477, 482, 492, 507, 510, 521, 545, 563], "ζ = 1/2": [31, 31, 48, 48, 57, 57, 61, 61, 66, 66, 73, 73, 80, 80, 97, 97, 102, 102, 125, 125, 131, 131, 155, 155, 178, 178, 189, 189, 217, 217, 226, 226, 260, 260, 294, 294, 304, 304, 336, 336, 344, 344, 362, 362, 382, 382, 409, 409, 434, 434, 465, 465, 482, 482, 497, 497, 515, 515, 556, 556]}}, "density_of_states": {"bin_width_cm-1": 40, "percent_of_modes": [2, 18, 12, 6, 8, 7, 5, 4, 8, 6, 7, 6, 5, 5, 1]}, "mean_frequency_cm-1": 249, "mean_frequency_by_element_cm-1": {"Pb": 104, "O": 346}, "debye_temperature_of_the_mean_frequency_K": 479, "widest_gap_cm-1": 11, "branch_groups": [{"branches": 32, "range_cm-1": [0, 246], "kinetic_energy_percent": {"Pb": 72, "O": 28}}, {"branches": 28, "range_cm-1": [257, 565], "kinetic_energy_percent": {"O": 97}}], "zero_point_energy_meV_per_atom": 46.4, "vibrational_free_energy_meV_per_atom": {"50 K": 46, "100 K": 42, "200 K": 25, "298 K": -1, "600 K": -120, "1000 K": -335}, "vibrational_entropy_J_per_K_mol_atoms": {"50 K": 4.3, "100 K": 10.7, "200 K": 21.2, "298 K": 29.2, "600 K": 45.3, "1000 K": 57.7}, "isochoric_heat_capacity_J_per_K_mol_atoms": {"50 K": 6.6, "100 K": 12.0, "200 K": 18.5, "298 K": 21.4, "600 K": 23.9, "1000 K": 24.6}, "isochoric_specific_heat_at_298_K_J_per_g_K": 0.232, "mean_on_site_force_constant_N_per_m": {"Pb": 203, "O": 129}, "rms_displacement_along_one_axis_at_298_K_Å": {"Pb": 0.09, "O": 0.106}, "rms_displacement_along_one_axis_at_0_K_Å": {"Pb": 0.033, "O": 0.063}, "rms_displacement_by_axis_at_298_K_Å": {"Pb": {"a": 0.094, "b": 0.085, "c": 0.092}, "O": {"a": 0.109, "b": 0.1, "c": 0.108}}}, "measured": ["Measured: heat capacity 107.7 J/(mol K) (298.15 K).", "Measured: standard entropy 152 J/(mol K), or 30.4 J/(K·mol of atoms) (monoclinic, 298 K).", "Measured: standard entropy 30.4 J/(K·mol of atoms) (monoclinic, 298 K).", "Measured: standard entropy 151.9 J/(mol K), or 30.38 J/(K·mol of atoms) (298 K)."], "ground_state": {"method": "r²SCAN", "program": "dft", "energy_above_hull_meV_per_atom": 9, "magnetic_order": "none"}, "notes_on_the_results": {"notes": ["The optical frequencies at Γ are without the shift of the longitudinal modes, which takes none above the highest.", "The zone's boundary is listed only where a wave doubles the cell. The softest mode there has 76% of its kinetic energy on Pb and 24% on O. O moves furthest.", "The remaining notes are on the crystal's structure and ground state.", "Learned potentials relaxed some other structures of this formula and put them higher, and DFT didn't calculate them, so one may still be lower."]}, "run_times": {"this_property": ["r²SCAN single point, 139 runs: from 14 s (20 atoms, 96 k-points) to 81 s (40 atoms, 48 k-points) on 16 vCPUs, summing to 75 min.", "r²SCAN DFPT permittivity and Born charges with their ground state (20 atoms, 60 k-points, further k-points of its own for the field's response): 32 s on 16 vCPUs (AMD EPYC).", "phonopy, phonon spectrum and thermal properties from given force constants (20 atoms): 5 s on 4 vCPUs (AMD EPYC).", "phonopy, phonon density of states from given force constants (20 atoms): 4 s on 4 vCPUs (AMD EPYC).", "phonopy, phonon dispersion from given force constants (20 atoms): 3 s on 4 vCPUs (AMD EPYC).", "Together these used 20 vCPU-hours."]}}